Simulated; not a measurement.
{"formula": "C17H13Cl2NO4", "space_group": "P-1", "property": "band gap", "method": {"name": "HSE06, without phonons or spin–orbit coupling, but for the values that name the coupling", "program": "dft", "known_error": ""}, "notes": ["Coordinates of k are in the reciprocal axes of the conventional cell."], "structure": {"cell": {"a": 7.65, "b": 7.99, "c": 13.688, "alpha": 100.44, "beta": 102.77, "gamma": 104.76}, "sites": [["C", "2i", 0.0101, 0.2055, 0.1494], ["C", "2i", 0.0162, 0.0153, 0.2681], ["C", "2i", 0.0819, 0.3793, 0.1325], ["C", "2i", 0.0897, 0.1784, 0.2457], ["C", "2i", 0.1356, 0.1175, 0.8024], ["C", "2i", 0.1432, 0.9293, 0.9228], ["C", "2i", 0.1665, 0.3879, 0.5644], ["C", "2i", 0.2139, 0.0873, 0.8969], ["C", "2i", 0.2163, 0.5132, 0.2066], ["C", "2i", 0.2347, 0.5469, 0.7322], ["C", "2i", 0.2744, 0.694, 0.1881], ["C", "2i", 0.3062, 0.4902, 0.3117], ["C", "2i", 0.3532, 0.3939, 0.575], ["C", "2i", 0.3802, 0.9208, 0.6264], ["C", "2i", 0.4234, 0.5619, 0.7494], ["C", "2i", 0.4887, 0.9894, 0.2663], ["C", "2i", 0.4843, 0.4832, 0.6696], ["H", "2i", 0.02, 0.4034, 0.0589], ["H", "2i", 0.0604, 0.3207, 0.491], ["H", "2i", 0.1321, 0.5748, 0.3766], ["H", "2i", 0.1931, 0.2421, 0.7836], ["H", "2i", 0.2049, 0.9061, 0.9964], ["H", "2i", 0.1836, 0.6054, 0.7936], ["H", "2i", 0.2581, 0.9696, 0.6137], ["H", "2i", 0.3314, 0.7763, 0.6156], ["H", "2i", 0.3642, 0.0339, 0.2514], ["H", "2i", 0.394, 0.3309, 0.5106], ["H", "2i", 0.4428, 0.9905, 0.7945], ["H", "2i", 0.453, 0.9478, 0.5682], ["H", "2i", 0.4781, 0.3656, 0.1759], ["O", "2i", 0.1905, 0.7402, 0.1167], ["O", "2i", 0.2368, 0.3007, 0.3172], ["O", "2i", 0.2718, 0.5944, 0.3911], ["O", "2i", 0.429, 0.8003, 0.2614], ["N", "2i", 0.1064, 0.4617, 0.6411], ["Cl", "2i", 0.1178, 0.9802, 0.3853], ["Cl", "2i", 0.411, 0.2537, 0.9808]], "relaxed_in": "r²SCAN+rVV10", "starting_structure": "a measured one from the Crystallography Open Database"}, "values": {"band_gap_eV": 3.41, "gap_type": "indirect", "valence_top_at": "zone-boundary point k = (−0.5, 0.5, 0.5)", "conduction_bottom_at": "zone-boundary point k = (0, 0.5, 0)", "least_direct_gap_eV": 3.46, "least_direct_gap_at": "zone-boundary point k = (−0.5, 0.5, 0.5)", "band_gap_with_spin_orbit_eV": 3.41}, "ground_state": {"method": "r²SCAN+rVV10", "program": "dft", "energy_above_hull_meV_per_atom": 294, "band_gap_eV": 2.63, "magnetic_order": "none"}, "notes_on_the_results": {"notes": ["Spin–orbit coupling doesn't change the gap in r²SCAN on this structure, and so is taken not to change HSE06's.", "The remaining notes are on the crystal's structure and ground state.", "Its volume ends 7% smaller than in the measured structure from which it began. The calculation leaves out thermal and zero-point expansion."]}, "run_times": {"this_property": ["HSE06 single point with band energies (74 atoms, 12 k-points, bands at 7 k-points): 55 s on 32 vCPUs (Intel Xeon).", "r²SCAN single point, 2 runs (74 atoms): 19 s (18 k-points) and 49 s (64 k-points) on 16 vCPUs (Intel Xeon).", "r²SCAN single point with band energies, 3 runs (74 atoms, 18 k-points): from 45 s (bands at 30 k-points) to 58 s (bands at 75 k-points) on 16 vCPUs (Intel Xeon), summing to 2.6 min.", "r²SCAN+SOC single point with band energies (74 atoms, 18 k-points, with a search for the band edges over many further k-points): 58 s on 16 vCPUs (Intel Xeon).", "Together these used 1.7 vCPU-hours.", "Of these, the runs added for a study of the band edges with spin–orbit coupling (methods run: r²SCAN, r²SCAN+SOC) used 75 vCPU-minutes.", "A calculation may also rest on runs that weren't added for it."]}}